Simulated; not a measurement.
{"formula": "NaH2F3", "space_group": "Pnma", "property": "Bader charges", "method": {"name": "r²SCAN, with Bader's analysis of the density", "program": "our DFT code", "known_error": "In our tests on over 100 crystals, our DFT code's and VASP's mean charges of an element differed by 0.01 e in the median, and by about 0.3 e at most, in perchlorates, where our DFT code's match a calculation with all the electrons."}, "notes": ["A Bader charge is not an oxidation state: in a salt it's usually smaller, and in an alloy it also counts how the atoms share the space.", "Our own script averages the atoms' charges, and gives any maximum of the density on a bond between two like atoms of a non-metal or metalloid to those atoms.", "The remaining notes are on the crystal's structure and ground state.", "The gap of a halide in r²SCAN is typically 25 to 35% too narrow, by our tests."], "structure": {"cell": {"a": 7.886, "b": 3.429, "c": 9.627}, "sites": [["Na", "4c", 0.1215, 0.25, 0.2287], ["H", "4c", 0.1, 0.25, 0.6137], ["H", "4c", 0.3207, 0.25, 0.4663], ["F", "4c", 0.2718, 0.25, 0.598], ["F", "4c", 0.3584, 0.25, 0.3659], ["F", "4c", 0.4758, 0.25, 0.8661]], "relaxed_in": "r²SCAN", "starting_structure": "a calculated one from the Open Quantum Materials Database"}, "values": {"mean_charges_e": {"Na": 0.91, "H": 0.75, "F": -0.8}, "mean_basin_volumes_Å3": {"Na": 8.1, "H": 0.9, "F": 18.3}}, "ground_state": {"method": "r²SCAN", "program": "our DFT code", "energy_above_hull_meV_per_atom": 0, "magnetic_order": "none"}, "run_times": {"this_property": ["Our DFT code, r²SCAN single point with Bader charges (24 atoms, 144 k-points): 33 s on 4 vCPUs (Intel Xeon)."]}}